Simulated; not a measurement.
{"formula": "SrCa2BiN", "space_group": "P4/mmm", "property": "point defect", "of": {"defect": "Ca on Sr's site"}, "method": {"name": "r²SCAN+rVV10 supercell at one k-point, searched from several starting structures in PBEsol, corrected for its size, and set against HSE06's band edges", "program": "VASP 6.6.1, with our DFT code for the band edges and the permittivity, and pydefect 0.10.1 for the correction"}, "notes": ["An electron that might trap itself beside it wasn't sought. Only the nearest neighbours are listed, so longer bonds may be left out.", "The remaining notes are on the crystal's structure and ground state.", "The ground state's two gaps alone don't show whether spin–orbit coupling has inverted the bands.", "Without spin–orbit coupling, the gap in r²SCAN+rVV10 of a compound of Pb, Bi or Po can be far wider than the real one, as it is in PbTe and Bi₂Te₃.", "With spin–orbit coupling a gap in r²SCAN+rVV10 is usually too narrow, unless the bands are inverted, so it needn't be nearer the real one than the gap without."], "caution": "Some of these results are doubtful; see the notes after them.", "structure": {"cell": {"a": 4.905, "c": 5.155}, "sites": [["Sr", "1a", 0, 0, 0], ["Ca", "2e", 0, 0.5, 0.5], ["Bi", "1c", 0.5, 0.5, 0], ["N", "1b", 0, 0, 0.5]], "relaxed_in": "r²SCAN+rVV10", "starting_structure": "a calculated one from the Alexandria database"}, "values": {"host_band_gap_eV": 0.83, "stable_charges": [0], "transition_levels": [], "formation_energy_with_fermi_level_at_valence_band_top_eV": {"0": -0.04}, "formation_energy_with_fermi_level_in_mid_gap_eV": -0.04, "growth_for_these_energies": {"favours_the_defect": "most", "chemical_potentials_from_elements_at_0_K_eV": {"Ca": -0.24, "Sr": 0.0}, "in_equilibrium_with": ["the phases into which the crystal would decompose, in its place", "solid Ca₃BiN from the Materials Project", "solid Sr₃BiN from the Materials Project"]}}, "ground_state": {"method": "r²SCAN+rVV10", "program": "our DFT code", "energy_above_hull_meV_per_atom": 20, "magnetic_order": "none"}, "notes_on_the_results": {"notes": ["Charges from +2 to −2 were calculated, in a supercell of 50 atoms whose images lie 11.1 Å apart. There, at one mean-value k-point, away from Γ, VASP relaxed 15 defect structures with PBEsol, and then, with r²SCAN+rVV10, the best at each charge that the defect held. A relaxation stops, often at its first step in the second functional, once it is predicted to gain under 4 meV more in the first or 8 meV in the second, and that gain is counted. One that runs out of steps may have up to 50 meV left. The size correction (after Kumagai and Oba) uses a static permittivity of 24 to 31 by axis, from our DFT code's perturbation theory with r²SCAN. That functional gives this crystal a direct gap of only 0.51 eV, so the permittivity is a rough one, from a coarse k-mesh that avoids the points of high symmetry.", "Aligned by the mean electrostatic potential, HSE06's valence-band top lies 0.32 eV below r²SCAN+rVV10's, and its conduction-band bottom 0.06 eV above r²SCAN+rVV10's, whose gap is 0.45 eV with the supercell's settings. These values leave out spin–orbit coupling, which narrows the ground state's gap by 0.30 eV. Unless it is said below, a deep level stays put while those edges move, so its depth changes by that edge's shift.", "The defect is neutral at every Fermi level, with no level in the gap.", "At a charge of 0, it has 2 N at 2.47 Å and 4 Bi at 3.44 Å, where Sr had 2 N at 2.58 Å and 4 Bi at 3.47 Å.", "These energies put the crystal 20 meV per atom above its competing phases of other formulas, which is within the functional's error, so it is taken as level with them, which narrows the chemical potentials' range or fixes them.", "With the Fermi level at the valence-band top, the formation energy is 2.46 eV at a charge of +2 and 2.65 eV at +1. By these runs those charges are never stable, and in a larger cell the defect may not keep them.", "N₂ is taken as no richer than at 1000 K and 1 bar, and all else is at 0 K. When neutral it costs about nothing, so it mixes freely with the host."], "on_the_method": {"known_error": "This sort of defect wasn't checked systematically, but donors' levels deeper than 0.1 eV were 0.4 eV from measured ones on average, and anion vacancies' 0.6 eV; formation energies were 0.5 eV off for Schottky and Frenkel pairs, nearly all in halides, and a like calculation of neutral oxygen vacancies was 0.8 eV off."}}, "run_times": {"this_property": ["Our DFT code, r²SCAN single point, 2 runs (5 atoms): 6 s (5×5×5 k-mesh) and 8 s (320 k-points) on 4 vCPUs (AMD EPYC).", "Our DFT code, r²SCAN single point with band energies, 2 runs (5 atoms, 192 k-points): 6 s (bands at 3 k-points) and 10 s (bands at 113 k-points) on 4 vCPUs (AMD EPYC).", "Our DFT code, HSE06 single point (5 atoms, 128 k-points): 16 s on 16 vCPUs (Intel Xeon).", "Our DFT code, r²SCAN single point with band energies (5 atoms, 216 k-points, bands at 4 k-points): 5 s on 4 vCPUs (Intel Xeon).", "Our DFT code, r²SCAN DFPT permittivity and Born charges with their ground state (5 atoms, 5×5×5 k-mesh): 3.0 min on 4 vCPUs (Intel Xeon).", "Our DFT code, r²SCAN DFPT Γ-point phonons with their ground state (5 atoms, 5×5×5 k-mesh): 9.0 min on 4 vCPUs (Intel Xeon).", "pydefect, finite-size charge corrections, 14 runs: 2 to 4 s each on 4 vCPUs (AMD EPYC), summing to 38 s.", "Its runs, timed or not, include those on the perfect crystal, and any on an element, but not those behind its hull of competing phases."]}}